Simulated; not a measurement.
{"molecule": "GeF(OH)3", "what": "The cross section and rate for the ionisation of fluorotrihydroxygermane by electrons, with its polarisability, in the gas", "formula": "H3FGeO3", "ligands": {"OH": "hydroxo"}, "about": "Each species is calculated as one molecule in vacuum, in its lowest form found. Molecules are chosen to fill series, and some have never been made.", "series": ["The ions of MF(OH)3, in the gas", "The ions of Ge(OH)3X, in the gas", "The ions of GeFX3, in the gas", "The ions of GeF₄₋ₙ(OH)ₙ, in the gas", "The ions of GeF(OH)ₙ, in the gas"], "method": {"structure": "The lowest form found of the neutral, a singlet, from starts that the learned potential OrbMol-v2 proposed. It was relaxed in ωB97X-D3(BJ), in PySCF.", "cross_section": "The binary-encounter-Bethe (BEB) model of Kim and Rudd (Phys. Rev. A 50, 3954), a formula with no fitted constant, on the binding and kinetic energies of Hartree–Fock orbitals from PySCF 2.15.1. Those are in def2-TZVP. The level with the largest share (99%) of the orbital that ωB97X-D3(BJ)'s ion lacks is moved to ωB97M-V's vertical ionisation energy, as is any that lies above that, and the others keep Hartree–Fock's energies, which are often too deep. The rates depend strongly on those levels, so they're rougher than the peak. It's the total over all the ions that a collision gives, but leaves out excitation followed by autoionisation. Orbitals of like energies are listed together. Atoms beyond Ne have that basis uncontracted, and SBKJC core potentials, after Huo and Kim (Chem. Phys. Lett. 319, 576). Ionisation from those cores is left out.", "on_G₀W₀'s_levels": "The same sum, on ωB97X-D3(BJ)'s orbitals in that basis, with their binding energies from PySCF's G₀W₀ (density-fitted, by analytic continuation), and with no level moved. Each estimates a band of the photoelectron spectrum, without spin–orbit coupling, though beyond about 20 eV a real band often breaks up into satellites. Levels that DFT puts deeper than 40 eV only keep DFT's energies, and are marked so. A level's make-up is Löwdin's, in the free atoms' orbitals.", "dipole_and_polarisability": "ωB97M-V without its VV10 term, in PySCF, with all electrons in x2c-TZVPPall and diffuse functions. The polarisability is the electronic part alone, from the dipole in small static fields."}, "checks_against_measurements": ["On 13 measured peak cross sections of main-group molecules (etchants, CO2 and halides of Si, Ga, Ge and Sn), BEB on Hartree–Fock's levels is off by a mean of 1.54 Å² (20.6%), and it misses the limits that were set beforehand (20% in values, 50% in their differences, and 85% of those with the right sign). Its mean signed error is -9.8%, and its largest is 3.71 Å². Its differences between related molecules are 38% off, and 10 of the 11 that are clearly not zero have the right sign. On those 13, BEB on G₀W₀'s levels is off by 22.7%, and misses the limits too. On 7 more (alcohols, oxides of nitrogen and C2H2), which are too few to judge, the two are off by 12.5% and 20.6%, or 16.1% and 19.5% with a rough value for SiMe4.", "The rates, and the cross sections away from the peak, aren't checked.", "On 240 measured photoelectron bands up to 20 eV, of 50 small closed-shell molecules with no metal (matched in order), G₀W₀ is off by a mean of 0.24 eV (1.6%) and at most 1.0 eV, which passes the limit of 3% that was set beforehand. On 58 measured first bands of closed shells, many with heavy atoms, G₀W₀ is off by a mean of 0.15 eV (1.3%) and at most 0.5 eV, which passes the limit of 3% that was set beforehand. Radicals' aren't checked.", "On 16 measured polarisabilities (of hydrides, halides, three metallocenes and OsO4), ωB97M-V is off by a mean of 0.31 Å³ (3.6%), which passes the limit of 6% that was set beforehand, as do its trends. It had no case like this one, so this counts as unchecked."], "vertical_ionisation_energy_eV": {"ωB97M-V": 12.38, "PBE0-D3(BJ)": 11.9, "r²SCAN-D4": 11.44, "B2GP-PLYP-D3(BJ)": 12.44, "CCSD(T)": 12.61}, "Hartree–Fock_orbitals_[binding_eV,kinetic_eV,electrons]": [[14.3, 62.2, 2, "moved to the ionisation energy"], [14.7, 61.0, 4], [15.2, 60.7, 4], [15.8, 63.0, 2], [17.6, 77.8, 4], [18.8, 62.6, 2], [19.2, 52.5, 4], [21.8, 45.2, 2], [36.5, 72.8, 4], [37.3, 68.5, 2], [42.5, 102.5, 2], [560.2, 794.4, 6], [715.1, 1013.4, 2]], "BEB_cross_section_Å²": {"15 eV": 0.163, "20 eV": 1.36, "30 eV": 4.04, "50 eV": 6.83, "70 eV": 7.92, "100 eV": 8.3, "200 eV": 7.32, "500 eV": 4.67, "1000 eV": 2.92}, "its_peak": {"eV": 101, "Å²": 8.3}, "BEB_rate_coefficient_for_Maxwellian_electrons_m³_per_s": {"kT = 2 eV": {"value": 3.5e-17, "with_the_methods'_highest_and_lowest_ionisation_energies": [3.3e-17, 4.8e-17]}, "kT = 3 eV": {"value": 5e-16, "with_the_methods'_highest_and_lowest_ionisation_energies": [4.8e-16, 5.9e-16]}, "kT = 5 eV": {"value": 5.1e-15, "with_the_methods'_highest_and_lowest_ionisation_energies": [5e-15, 5.6e-15]}, "kT = 10 eV": {"value": 3.8e-14, "with_the_methods'_highest_and_lowest_ionisation_energies": [3.8e-14, 4e-14]}}, "on_G₀W₀'s_levels": {"G₀W₀_levels_[binding_eV,kinetic_eV,electrons,make-up]": [[12.7, 64.0, 2, "96% O 2p"], [13.1, 62.3, 4, "92% O 2p"], [13.8, 65.5, 4, "78% O 2p"], [14.3, 66.2, 2, "72% O 2p"], [15.5, 74.7, 4, "74% F 2p"], [17.2, 66.7, 2, "55% F 2p, 26% O 2p"], [18.0, 51.7, 4, "70% O 2p"], [20.3, 43.8, 2, "55% O 2p, 22% Ge 4s"], [31.7, 73.5, 4, "74% O 2s"], [32.4, 68.8, 2, "68% O 2s"], [36.5, 101.8, 2, "86% F 2s"], [523.6, 793.9, 6, "100% O 1s", "DFT's"], [673.3, 1012.9, 2, "100% F 1s", "DFT's"]], "BEB_cross_section_Å²": {"15 eV": 0.409, "20 eV": 2.08, "30 eV": 5.09, "50 eV": 8.15, "70 eV": 9.25, "100 eV": 9.57, "200 eV": 8.31, "500 eV": 5.24, "1000 eV": 3.27}, "its_peak": {"eV": 96, "Å²": 9.58}, "BEB_rate_coefficient_for_Maxwellian_electrons_m³_per_s": {"kT = 2 eV": 5.9e-17, "kT = 3 eV": 7.8e-16, "kT = 5 eV": 7.2e-15, "kT = 10 eV": 4.9e-14}, "agreement": "Its first level, at 12.68 eV, is 2% above ωB97M-V's vertical ionisation energy. Its peak is 15% above that on Hartree–Fock's levels, and its rate at kT = 3 eV is 57% above theirs."}, "in_ωB97M-V": {"dipole_moment_D": 0.85, "mean_polarisability_Å³": 6.02}, "atoms_in_ωB97X-D3(BJ)_Å": "Ge 0.000 0.000 0.000; F -0.291 -1.619 -0.543; O -0.314 1.033 -1.373; H -0.159 0.594 -2.214; O -1.052 0.373 1.344; H -1.984 0.405 1.111; O 1.649 0.131 0.548; H 1.750 -0.065 1.484", "run_times": ["ωB97X-D3(BJ) relaxations of a neutral species, with its vibrations, and its single points in four functionals and with spin–orbit coupling, and its ions at that structure, its Hartree–Fock orbitals and its dipole in small fields, in PySCF (8 atoms): 486 s on 4 vCPUs (Intel Xeon).", "ωB97X-D3(BJ) single points of a neutral and its cation, with the neutral's Hartree–Fock orbitals and G0W0 levels, in PySCF (8 atoms): 40 s on 4 vCPUs (AMD EPYC)."]}